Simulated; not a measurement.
{"film": "amorphous In–Nb oxide (In:Nb = 5:1)", "defect": "an oxygen vacancy", "series": "Oxygen vacancies in amorphous In–Nb oxide (In:Nb = 5:1), from site to site", "method": "Plane-wave PAW DFT in our DFT code, at the one k-point (¼, ¼, ¼) and at the film's own fixed lattice. r²SCAN found the structures, with the middle of a smooth cutoff at 330 eV in the searches and then at 540 eV. HSE06, DD-PBE0 and HISS are single points at those structures, at 510 eV. DD-PBE0 has 1/ε∞ = 0.242 of exact exchange, by the film's calculated ε∞, and HISS is a double range-separated hybrid. An even number of electrons was relaxed without spin, and then tested for a lower magnetic state in r²SCAN, but in the hybrids' single points only at saddles with a narrow gap, and where Nb has about a fifth or more of r²SCAN's highest filled level. \"HSE06, relaxed\" is no single point, but has each structure converged again in HSE06. At each charge DFT relaxed starting structures about the site, and for a full shell that stayed there a learned potential proposed more. The lowest form at the site was taken, which needn't be the lowest in the cell. Where hops were searched, it then settled, step by step, into any lower minimum that it reaches with its electrons kept, either over less than 0.2 eV or, if that minimum is no hop away, by a way no higher than its lowest hop. Values are for the settled form unless they say otherwise. No search was made for single electrons on one or two Nb ions, which r²SCAN may not hold. A vacancy lies at that O site of the perfect film which is left over when all O are matched to those by the least movement, so it can move while trapped electrons stay on some of the same metals. An ionised one often settles at another site, and its main level then includes that move. Annealing, which wasn't done, would let an ionised one find lower sites and the glass close up further about it, and so raise its levels. Where no other start held two electrons, some moved metals or an O by 1 to 3 Å to make room for them, and how fast such a form arises is unknown. A formation energy has the Fermi level at the conduction edge, counts O from ½O₂ and H from ½H₂ at rest, and has Kumagai and Oba's correction for a charge's images. A level (q/q′) is the Fermi level at which those charges tie. Levels are counted from the same method's conduction edge in the perfect cell, with its atoms at rest, so a negative one is in the gap and a positive one in the band. That edge is at Γ, from a 2×2×2 mesh. Electrons that spread over more than a quarter of the atoms are the band's, and give no value. Atoms' shares and charges, lengths and harmonic wavenumbers are r²SCAN's. A free energy adds the ideal gas and three modes for each atom that comes or goes, and no other change in the film's vibrations or edges. To see whether the glass itself had relaxed, each full shell's form was undone, with any missing O put back in the best of up to 25 holes. A form one hop away wasn't, and may include such a gain. It's the end of one of the lowest few hops, and others may end lower. A metal counts as bonded to O and to H within 2.65 and 2.45 Å for In and 2.65 and 2.35 Å for Nb. A bond to O is broken or made if it passes that by 0.15 Å on both sides. Coordinates are in Å from the O, the vacant site, the H or the middle of two H.", "film's_making": "The film is modelled by 6 cubic and periodic cells of 160 atoms, with no surface and no hydrogen of their own. They're fully oxidised (In at +3, Nb at +5), so no cation dopes them, and they have no carriers. A learned potential cooled each from a melt, at 30 K/ps from 1,900 to 700 K, at no pressure. Its cations began mixed at random, and cells so small can't show whether they would separate. r²SCAN relaxed the cells to zero pressure, though a cube keeps a shear stress, mostly of 1 to 2 GPa, and aged them: it put a vacancy (neutral, and +2) or a proton at each O, or a hydride beside each metal atom, relaxed, undid that and relaxed again, and kept forms that were over 0.04 eV lower with no O–O or metal–metal bond. A wider search can still find lower ones. A sputtered or ALD film isn't made so, and its structure may differ.", "known_errors": "A random sample of defects was repeated, across some tens of amorphous oxides of In or Sn with various other cations. At the same structures, 34 r²SCAN levels differed in VASP by 0.03 eV, and 70 formation energies by 0.05 (root mean squares; 2 and 4% of the gap). From each method's conduction edge, 136 levels lay on average 0.53 eV higher in r²SCAN than in the RPA with G₀W₀'s edge, and 0.38 higher in HSE06 (20 and 14% of G₀W₀'s gap). DD-PBE0's and HISS's differed from the RPA's by 2 and 4% of it (root mean squares), though their gaps are 19 and 23% wider. None of those was a one-electron level, or that of a hydroxyl's own search. The following tests are of the same methods in amorphous In–Ga–Zn oxides, and not in this film. At 34 sites r²SCAN's search was repeated with twice the effort and another seed. Of their 60 forms, 49 kept their energy within 0.05 eV. Seven came out lower, by up to 0.4 eV (about 30% of r²SCAN's gap), and four higher, by up to 0.75. Forms in five compositions were relaxed again in cells eight times as large, in r²SCAN at the lower cutoff and with no new search. Some bare vacancies then gave their electrons to the band, and fell by 0.4 to 1.5 eV (30% of r²SCAN's gap or more), so the small cell can hold forms that a film wouldn't. They were all three neutral ones whose filled level lay within 0.3 eV of the conduction edge, three of 13 from there to 0.7, and seven of nine at +1 within 0.6, but none of 13 deeper forms. With electrons kept at the defect, 39 levels moved by 0.05 eV (root mean square; 4% of that gap), and 81 formation energies by 0.06, but 20 others, in which more than five atoms move over 0.5 Å, by 0.18 (15%). Where the ionised vacancy barely stays at its site, how far it settles depends on the search. ", "lab_check": "Nothing that this method gives for defects in this film has been checked against measurements. Against six measured amorphous oxides with Sn or Mg, HSE06's gaps were on average 31% too narrow, and HISS's and DD-PBE0's 12 and 15% off (root mean squares). What follows is of the same method in oxides of In, Ga and Zn alone. We found no measured thermodynamic level or formation energy of this defect in an amorphous film, so those and their trends with composition are unchecked. In crystalline ZnO, each method makes the vacancy deep, with no stable +1 charge, as is observed. Its filled level's depth there was 32% (1.0 eV) less than its absorption peak's energy in HSE06, which misses our bar of 0.8 eV, and 9 to 11% less in DD-PBE0 and HISS. With no bar set, 53 neutral vacancies' filled levels in amorphous InGaZnO₄ were compared with the mean optical depths of states in two sorts of transistor, which were put down to vacancies only by comparison with DFT. On average HSE06's were 17 and 31% too shallow, DD-PBE0's 36 and 13% too deep, and HISS's within 15%. HSE06's gap of amorphous InGaZnO₄ is 21% under measured ones, and DD-PBE0's and HISS's are 8 to 9% over.", "cell": {"atoms": "In50 Nb10 O100", "side_Å": 12.85, "film's_density_g/cm³": 6.45}, "site": "cell 4, site 155 (In2Nb), an O that was chosen at random, apart from its cell's others", "that_O_in_the_perfect_film": {"its_metals_(and_how_many_O_each_has)": "Nb at 2.03 Å (6 O), In at 2.10 Å (7 O), In at 2.12 Å (5 O)", "Bader_charge_e": -1.25, "electron's_potential_energy_over_the_mean_at_O_eV": 0.03, "atoms_within_3.5_Å_xyz": "O 0.00 0.00 0.00; Nb -0.13 1.78 -0.97; In 1.35 -1.54 -0.45; In -0.63 0.30 2.01; O -0.34 2.37 0.95; O 0.17 0.82 -2.55; O 1.87 2.09 -0.81; O 2.89 -0.26 0.54; O -2.01 -1.15 -1.91; O -2.11 1.77 -1.40; O 1.23 1.00 2.69; O -1.23 -1.67 2.40; O -0.11 -3.17 -0.33; O 2.68 -0.39 -1.88; O 1.71 -2.28 1.76; O -3.34 -0.04 0.46"}, "cell's_gap_eV": {"r²SCAN": 1.63, "HSE06": 2.6, "DD-PBE0": 3.23, "HISS": 3.49, "HSE06, relaxed": 2.67}, "calculated_static_permittivity_in_the_correction": 19.2, "charges": [{"charge": "+2", "starting_structures": "30, of which 1 went to another place or bonding", "film's_change": {"furthest_move": "In by 1.18 Å", "move_over_0.5_Å": "3 In, 6 O and 1 Nb", "bonds_broken": "6 In–O and 1 Nb–O", "bonds_made": "4 In–O and 1 Nb–O"}, "atoms_within_3.5_Å_xyz": "In 1.36 -1.64 -0.48; O 2.19 0.02 0.44; O -0.23 2.13 0.76; Nb -0.02 2.04 -1.14; O 0.18 0.55 -2.30; O -1.01 -1.60 1.90; O -2.02 -1.02 -1.78; O -2.05 1.84 -1.45; O 1.92 2.25 -1.09; O -0.11 -3.13 -0.52; In -0.77 0.03 3.16; O 1.13 0.97 2.91; O -3.31 0.09 0.52; O 2.69 -0.51 -1.97; O 1.81 -2.36 1.69; In 1.74 2.56 1.59", "formation_energy_eV": {"r²SCAN": 2.7, "HSE06": 2.87, "DD-PBE0": 3.46, "HISS": 3.96, "HSE06, relaxed": 2.88}, "of_which_the_images'_correction_in_r²SCAN_eV": 0.13, "a_lower_form_one_hop_away": {"hop": "the vacancy moves", "barrier_in_r²SCAN_eV": 0.92, "formation_energy_eV": {"r²SCAN": 2.35, "HSE06": 2.43, "DD-PBE0": 3.02, "HISS": 3.37}}}, {"charge": "+1", "starting_structures": "2, of which 2 gave electrons to the conduction band", "no_form": "r²SCAN found none here, and the hybrids weren't tried."}, {"charge": "0", "starting_structures": "26, of which 6 gave electrons to the conduction band", "trapped_electrons": {"of_the_highest_filled_level": "In with 4 O has 21% (and gains 0.62 e), In with 5 O has 18% (and gains 0.51 e)", "closest_of_those_metals": "In–In at 2.99 Å, against 3.65 in the perfect film"}, "film's_change": {"furthest_move": "In by 0.51 Å", "move_over_0.5_Å": "1 In"}, "atoms_within_3.5_Å_xyz": "In -0.53 0.09 1.57; In 1.24 -1.43 -0.30; Nb -0.08 2.06 -1.10; O -0.27 2.34 0.81; O 0.19 0.74 -2.39; O 1.88 2.08 -0.80; O -1.98 -1.12 -1.86; O 1.18 0.98 2.61; O 2.97 -0.26 0.61; O -2.06 1.81 -1.39; O -0.16 -3.19 -0.30; O -1.25 -1.77 2.40; O 2.68 -0.36 -1.81; O -3.39 -0.05 0.38; O 1.72 -2.31 1.87; O -2.12 1.12 2.54", "trapped_electrons'_Kohn–Sham_level_eV": {"r²SCAN": -0.7, "HSE06": -1.21, "DD-PBE0": -1.82, "HISS": -1.68, "HSE06, relaxed": -1.35}, "formation_energy_eV": {"r²SCAN": 3.97, "HSE06": 3.7, "DD-PBE0": 3.71, "HISS": 4.16, "HSE06, relaxed": 3.7}, "a_lower_form_one_hop_away": {"hop": "the vacancy moves", "barrier_in_r²SCAN_eV": 1.88, "formation_energy_eV": {"r²SCAN": 3.4, "HSE06": 3.11, "DD-PBE0": 3.11, "HISS": 3.44, "HSE06, relaxed": 3.12}}}], "level_(+2/0)_from_the_conduction_edge_eV": {"r²SCAN": 0.64, "HSE06": 0.41, "DD-PBE0": 0.12, "HISS": 0.1, "HSE06, relaxed": 0.41}, "that_level_with_the_lower_forms_one_hop_away_eV": {"r²SCAN": 0.52, "HSE06": 0.34, "DD-PBE0": 0.05, "HISS": 0.03}, "stable_charge_at_the_conduction_edge,_before_any_hop": {"r²SCAN": "+2", "HSE06": "+2", "DD-PBE0": "+2", "HISS": "+2", "HSE06, relaxed": "+2"}, "those_methods_agree_on_it": true, "notes": ["At charge +2, the film doesn't go back once the defect is undone, but in r²SCAN stays 0.14 eV over where it began."], "note_on_the_runs": "A run of rough relaxations has up to four, with the time of all and the steps of the longest.", "run_times": ["rough r²SCAN relaxations of a search, in our DFT code, 33 runs (159 to 160 atoms): 70 to 1,605 s each on 4 vCPUs (AMD EPYC, Intel Xeon).", "relaxations with a learned potential, and not DFT, 2 runs (159 atoms): 5 to 6 s each on one shared H100.", "r²SCAN relaxation and single point, in our DFT code, 4 runs (159 to 160 atoms): 218 to 796 s each on 8 vCPUs (AMD EPYC, Intel Xeon).", "single points in HSE06, DD-PBE0, HISS, with the search for lower states, in our DFT code, 3 runs (159 to 160 atoms): 683 to 980 s each on 16 vCPUs (AMD EPYC, Intel Xeon).", "HSE06 relaxation and single point, in our DFT code, 3 runs (159 to 160 atoms): 406 to 1,011 s each on 16 vCPUs (AMD EPYC, Intel Xeon).", "the molecule O₂ in each method, in our DFT code (2 atoms): 290 s on 8 vCPUs (AMD EPYC).", "r²SCAN force constants by finite differences, in our DFT code (160 atoms): 278 s on 8 vCPUs (Intel Xeon).", "single points in r²SCAN, HSE06, DD-PBE0, HISS, with the search for lower states, in our DFT code (160 atoms): 2,338 s on 32 vCPUs (AMD EPYC).", "single points in HSE06, with the search for lower states, in our DFT code (160 atoms): 38 s on one H100."]}